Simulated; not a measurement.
{"formula": "RhPtSb", "space_group": "F-43m", "property": "relaxed structure and formation energy", "method": {"name": "r²SCAN", "program": "our DFT code", "known_error": "On compounds other than oxides and halides in our tests, it missed measured formation enthalpies by 0.06 eV per atom and volumes by 1.6% on average. Its competing phases and elements may have used any of our builds. Put on one zero, their energies agreed within 0.13 meV per atom in nine of ten, but about one magnetic run in fifty ended in another state."}, "notes": ["A learned potential took the relaxation's first steps, and DFT finished it. No distortion of lower symmetry was looked for, except any that an order of spins or orbitals brings, so the crystal may be unstable against one.", "The values with spin–orbit coupling rest on a further run, with no atom moved. All the others leave it out. In our tests on six compounds, our DFT code and VASP differed by 0.01 eV per atom on average in the coupling's effect on the formation energy.", "The hull is built from a list of measured and predicted phases of these elements, in the same method. Most of those were relaxed by a learned potential and then loosely by DFT, which in a few left the potential's cell as it was.", "In our tests the cohesive energies of 22 transition metals missed by 0.4 eV per atom on average, and a compound carries its elements' errors in proportion.", "The states at the Fermi level are averaged over about 0.1 eV.", "The formation energy is relative to fcc Rh, fcc Pt and rhombohedral Sb.", "Our list of phases has no other structure of this formula, so none was compared."], "values": {"formation_energy_eV_per_atom": -0.3, "energy_above_hull_meV_per_atom": 68, "cohesive_energy_eV_per_atom": 4.86, "band_gap_eV": 0.0, "states_at_fermi_level_per_eV_per_atom": 0.83, "unenhanced_sommerfeld_coefficient_mJ_per_K2_per_mol_of_atoms": 1.95, "density_g_per_cm3": 12.46, "volume_Å3_per_atom": 18.64, "magnetic_order": "none", "formation_energy_with_spin_orbit_eV_per_atom": -0.27, "band_gap_with_spin_orbit_eV": 0.0, "states_at_fermi_level_with_spin_orbit_per_eV_per_atom": 0.78, "dimensions_of_bonding": 3, "is_polar": false, "nearest_neighbours_Å": {"Pt–Sb": 2.63, "Rh–Sb": 2.63}, "neighbours": {"Rh": "4 Sb at 2.63 Å and 6 Pt at 3.04 Å", "Pt": "4 Sb at 2.63 Å and 6 Rh at 3.04 Å", "Sb": "4 Pt at 2.63 Å and 4 Rh at 2.63 Å"}, "lowest_mixture_of_other_formulas": [{"formula": "Rh3Sb2", "space_group": "Cmcm", "share_of_atoms": 0.536, "formation_energy_eV_per_atom": -0.449, "structure_is_from": "our own calculations"}, {"formula": "Pt5Sb2", "space_group": "Cmcm", "share_of_atoms": 0.417, "formation_energy_eV_per_atom": -0.302, "structure_is_by_analogy": true}, {"formula": "RhPt3", "space_group": "I4/mmm", "share_of_atoms": 0.048, "formation_energy_eV_per_atom": -0.025, "structure_is_from": "the Materials Project"}], "energy_above_that_mixture_meV_per_atom": 68}, "structure": {"cell": {"a": 6.071}, "sites": [["Rh", "4a", 0, 0, 0], ["Pt", "4b", 0.5, 0.5, 0.5], ["Sb", "4c", 0.25, 0.25, 0.25]], "relaxed_in": "r²SCAN", "before_relaxation": {"source": "a calculated one from the Open Quantum Materials Database", "space_group": "F-43m", "cell": {"a": 6.11}, "sites": [["Rh", "4a", 0, 0, 0], ["Pt", "4b", 0.5, 0.5, 0.5], ["Sb", "4c", 0.25, 0.25, 0.25]]}}, "notes_on_the_results": {"notes": ["No lower state came from starting with parallel or opposed spins."]}, "run_times": {"relaxation_and_ground_state": ["The learned potential PET-MAD, first guess at the structure, which DFT may not use (3 atoms): 19 s on 4 vCPUs (AMD EPYC).", "Our DFT code, r²SCAN single point, 12 runs: from 5 s (3 atoms, 8×8×8 k-mesh, spin-polarised, light settings) to 15 s (6 atoms, 256 k-points, spin-polarised, light settings) on 4 vCPUs, summing to 2.1 min.", "Our DFT code, r²SCAN relaxation, 2 runs (3 atoms): 9 s (9×9×9 k-mesh, 4 steps) and 16 s (16×16×16 k-mesh, 2 steps) on 4 vCPUs (Intel Xeon).", "Our DFT code, r²SCAN single point with band energies (3 atoms, 9×9×9 k-mesh, bands at 132 k-points): 7 s on 4 vCPUs (AMD EPYC).", "Our DFT code, r²SCAN single point with density of states (3 atoms, 14×14×14 k-mesh): 14 s on 4 vCPUs (Intel Xeon).", "Our DFT code, r²SCAN+SOC single point with density of states (3 atoms, 14×14×14 k-mesh): 8 s on 16 vCPUs (AMD EPYC).", "Together these used 15 vCPU-minutes."]}}